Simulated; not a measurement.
{"what": "the N 1s and Si 2p XPS lines at a defect", "defect": "interstitial H", "place": "5.0 Å into the amorphous Si₃N₄ from interface 1, the metal face, (0001), of Al₀.₂₅Ga₀.₇₅N under Si₃N₄", "stack": "Si₃N₄ on the polar faces of Al₀.₂₅Ga₀.₇₅N", "series": ["XPS lines: interstitial H in a stack of Si₃N₄ on the polar faces of Al₀.₂₅Ga₀.₇₅N, by its depth at interface 1, the metal face, (0001), of Al₀.₂₅Ga₀.₇₅N under Si₃N₄"], "model": "The clean cell has 292 atoms and is 11.5 × 11.5 Å in the plane. It repeats 12 Å of Al₀.₂₅Ga₀.₇₅N and 11 Å of amorphous Si₃N₄, with no vacuum. In the plane the Al₀.₂₅Ga₀.₇₅N has r²SCAN's lattice constant of GaN (a = 3.184 Å). About a quarter of each plane's cations are Al, at random, but its band edges are an ordered alloy's. The film is one small network of about 3.0 g/cm³, which stands in for the glass. 10% of its atoms are H, which its band edges and permittivity leave out. Interface 1 has ten Ga–N and three Al–N bonds to the film. Interface 2 has seven N–Si bonds to the film, with three threefold N atoms left unbonded to it. Both faces' bonding was chosen by counting electrons, to fill every bond and to offset the crystal's polarisation. In r²SCAN the highest filled level, which lies mostly on N in the film, is 0.5 eV over the channel's valence edge. The cell has one twofold N atom, five fourfold N atoms and one fivefold Si atom. The cell has the bonds of a model of Si₃N₄ on the polar faces of GaN. That is one of 48 networks that were annealed by switching bonds under a model of springs, with 21 H atoms on chosen sorts of site. The learned potential PET-MAD relaxed the lowest, and r²SCAN chose among eight for a low energy, a clean gap, a small field in the channel and a usual density. The cell was aged until 47 anneals and pushes with PET-MAD proposed nothing that r²SCAN put 0.01 eV lower. r²SCAN then relaxed its atoms and its period. A real interface has many local structures, and this is only one.", "method": "XPS binding energies by ΔSCF in VASP 6.6.1, with plane waves to 420 eV and PAW potentials, in the screened hybrid HSE06, the meta-GGA r²SCAN and the GGA PBEsol, each self-consistent. A binding energy is the total energy with one core electron taken from one atom, less the ground state's, with the atoms held. The valence electrons relax about the hole. The hole is spherical and has no spin, and the other core electrons are frozen, so there are no multiplets, spin–orbit splittings, satellites or widths. The structures were relaxed beforehand in our DFT code's HSE06. The runs have the one k-point (¼, ¼, ¼). The electron leaves the cell, and the hole's periodic images are removed by this study's own solution of Komsa and Pasquarello's model, with the layers' calculated optical permittivities. That leaves a lone hole at its nearest interface, with the thick layer on each side going on for ever, and with any layer of under 8.5 Å between them as it is. No layer has free carriers. The defect has the lowest form that a search found near its site, from starts that were built by rule or proposed by learned potentials. It's named as it was built, and its bonds show what it became. Only a few of the added and near atoms have a hole. Most near ones were picked for a bond to an added atom or for the largest change of their potential in our DFT code, so they aren't typical. Each charge has the spin that a search for lower electronic states found in our DFT code, and keeps it with the hole. Of the charges that stayed at the defect, those given are up to three that HSE06 has lowest as the Fermi level crosses the gap of Al₀.₂₅Ga₀.₇₅N, with the one at its top, and the neutral one of a bare O vacancy. None under −4 was tried, and those over +4 only for some impurities and added protons. The defect's own images are removed by that model too, with static permittivities, and its cell is lined up with the clean stack at the far atoms. The PAW files are Al_GW, Ga_d, H, N and Si_GW. VASP's warning from BRMIX comes once, as a charged cell's run starts from neutral atoms' densities, and is harmless there. Where mixing didn't settle, a run went on by direct minimisation, and any error from FEXCP is that first try's.", "known_errors": "Against measurements, this study's HSE06 values (r²SCAN's at metals) were off on average by 0.32 eV (28.4%) in 55 shifts of atoms at interfaces or defects (with the right sign in 50 of the 51 of 0.3 eV or more), 0.33 eV (12.1%) in 16 shifts between layers (with the right sign in 16 of the 16 of 0.3 eV or more) and 0.42 eV (42% of a typical shift of 1 eV) in 38 lines counted from another element's or from a metal's Fermi level. Our marks are 25% with nine right signs in ten for each of the first two groups, and 0.5 eV for the third. By those, the first misses. Without GeO₂'s values, whose miss led us to change Ge's PAW file, the first group was 0.29 eV (26.6%) off, and the first misses. 49 more measured values have no calculated one. A measured peak's assignment to a bonding is itself often inferred, and some were measured on another shell, as Ga's and Ge's 3d. Of the shifts in the first two groups, Si's 36 were 0.20 eV (10.8%) off. As a test of the frozen core, HSE06's shifts between gas molecules were set against all-electron ΔSCF in PySCF: N 1s was, on average over 5 shifts, 0.07 eV (2%) off; Si 2p was, on average over 5 shifts, 0.26 eV (12%) too large. In r²SCAN, a cell of twice the area moved six shifts in three clean stacks by up to 0.04 eV (4% of a shift of 1 eV), and a 4 × 4 mesh of k-points by up to 0.01. A shift between two layers includes this model's interface dipole. Its error can only be judged from the band offsets, which have the functional's own error too. In our DFT code's HSE06 its barrier for holes from Al₀.₂₅Ga₀.₇₅N into amorphous Si₃N₄, at its (0001) face, is 0.83 eV (19% of the latter layer's calculated gap) under one laboratory's measurement. Over this study's defects the size checks average 0.02, 0.03 and 0.07 eV at charges 0, ±1 and ±2 (about 9, 3 and 6% of the initial-state changes), though far-reaching forms have none. At ±3 and ±4, where few have one, the correction for the defect's images averages 0.4 eV (25%). No higher charge has one, so those are the least sure. ", "conventions": "A shift is positive where the binding energy is higher, and counts from a layer's mean line in the clean stack: N 1s from that of the Al₀.₂₅Ga₀.₇₅N and Si 2p from that of the amorphous Si₃N₄. A mean line is that of the layer's regular inner atoms, with their mean initial state and the mean screening of up to three of them. A shift's initial-state part is that of the core's Kohn–Sham level in the ground state, and its final-state part is the rest, which comes from how the hole is screened. Each binding energy is calculated as a difference from the same line in a gas, and put on an absolute scale by the measured N 1s at 405.56 eV in NH₃ (as given in Huang, J. Chem. Theory Comput., 20, 7990, 2024) and Si 2p at 107.3 eV in SiH₄ (as given in Ozaki, arXiv:1607.05544, 2016). A shift uses no measured value. The valence edge of Al₀.₂₅Ga₀.₇₅N is its bulk's, at the layer's middle in the clean stack, in each functional's own bands, and a crystal's includes spin–orbit coupling. Its distance from this cell's last filled level is our DFT code's, with r²SCAN's for PBEsol. A measurement from the Fermi level is higher by that level's height over the edge. An IAO charge is an atom's charge in our DFT code's intrinsic atomic orbitals, in HSE06, without the hole. Atoms keep their numbers in the clean stack. A depth counts from the plane that divides two layers, which an interface's own atoms can lie on either side of. Interface 1 is the metal face, (0001), of Al₀.₂₅Ga₀.₇₅N under Si₃N₄. Interface 2 is the N face, (000-1), of Al₀.₂₅Ga₀.₇₅N under Si₃N₄. Added atoms follow the last. A change is an atom's binding energy with the defect, less its own in the clean stack. Places in Å count from the defect's centre, with z across the layers. A size check is what a cell of twice the area, relaxed again, would add to a line's initial-state part, going by the potential at that atom in our DFT code's HSE06. The values don't include it.", "mean_lines_of_the_clean_stack": [{"line": "N 1s", "layer": "Al₀.₂₅Ga₀.₇₅N", "inner_atoms": 45, "of_which_a_hole_counts_in_the_mean": 1, "shift_eV": "the zero", "N 1s binding energy from the valence edge of Al₀.₂₅Ga₀.₇₅N, eV": {"HSE06": 395.01, "r²SCAN": 395.48, "PBEsol": 395.91}, "standard_deviation_of_their_initial_state_shifts_in_PBEsol_eV": 0.23, "slope_of_the_layer's_initial_state_shifts_along_z_in_PBEsol_eV_per_nm": -0.14, "part of the line that is screening by the other layers, in the continuum model, eV": 0.01}, {"line": "Si 2p", "layer": "amorphous Si₃N₄", "inner_atoms": 28, "of_which_a_hole_counts_in_the_mean": 3, "shift_eV": "the zero", "Si 2p binding energy from the valence edge of Al₀.₂₅Ga₀.₇₅N, eV": {"HSE06": 99.85, "r²SCAN": 100.35, "PBEsol": 100.45}, "standard_deviation_of_their_initial_state_shifts_in_PBEsol_eV": 0.46, "slope_of_the_layer's_initial_state_shifts_along_z_in_PBEsol_eV_per_nm": 0.28, "part of the line that is screening by the other layers, in the continuum model, eV": -0.02}, {"line": "N 1s", "layer": "amorphous Si₃N₄", "inner_atoms": 38, "of_which_a_hole_counts_in_the_mean": 3, "shift_eV": {"HSE06": 0.16, "r²SCAN": 0.19, "PBEsol": 0.14}, "N 1s binding energy from the valence edge of Al₀.₂₅Ga₀.₇₅N, eV": {"HSE06": 395.16, "r²SCAN": 395.67, "PBEsol": 396.05}, "standard_deviation_of_their_initial_state_shifts_in_PBEsol_eV": 0.32, "slope_of_the_layer's_initial_state_shifts_along_z_in_PBEsol_eV_per_nm": 0.28, "part of the line that is screening by the other layers, in the continuum model, eV": -0.02}], "the_same_atoms_in_the_clean_stack": [{"atom": "N253", "place": "1.2 Å into the amorphous Si₃N₄ from interface 1", "bonds_angstrom": {"Si211": 1.717, "Si198": 1.723, "Ga149": 1.898}, "bond_angles_degrees": [110, 111, 117], "iao_charge": -1.07, "N 1s shift, eV": {"HSE06": -0.57, "r²SCAN": -0.53, "PBEsol": -0.54}, "parts_of_PBEsol's_shift_eV": {"initial_state": -1.02, "final_state": 0.48}}, {"atom": "Si228", "place": "5.1 Å into the amorphous Si₃N₄ from interface 2", "bonds_angstrom": {"N270": 1.713, "N237": 1.723, "N282": 1.754, "N247": 1.773}, "iao_charge": 1.49, "Si 2p shift, eV": {"HSE06": 0.04, "r²SCAN": 0.02, "PBEsol": 0.04}, "parts_of_PBEsol's_shift_eV": {"initial_state": 0.05, "final_state": -0.01}}, {"atom": "N270", "place": "5.7 Å into the amorphous Si₃N₄ from interface 1", "bonds_angstrom": {"Si228": 1.713, "Si223": 1.784, "Si217": 1.839}, "bond_angles_degrees": [108, 110, 123], "iao_charge": -1.08, "N 1s shift, eV": {"HSE06": 0.22, "r²SCAN": 0.24, "PBEsol": 0.19}, "parts_of_PBEsol's_shift_eV": {"initial_state": -0.35, "final_state": 0.54}}], "with_the_defect": [{"charge": "+1", "net_spin_moment_mu_B": 0, "Fermi levels at which our DFT code's HSE06 has it lowest of the charges that stayed at the defect, in eV over the valence edge of Al₀.₂₅Ga₀.₇₅N where that layer comes nearest, in a gap of 3.72 eV": [0.0, 3.21], "place": "1.5 Å into the amorphous Si₃N₄ from interface 1", "new_bonds_angstrom": {"N253–H293": 1.02}, "atoms_with_a_hole": [{"atom": "N253", "which": "bonded to the added H", "place": "1.2 Å into the amorphous Si₃N₄ from interface 1", "bonds_angstrom": {"H293": 1.022, "Si198": 1.822, "Si211": 1.822, "Ga149": 2.006}, "iao_charge": -0.9, "N 1s shift, eV": {"HSE06": 2.25, "r²SCAN": 2.26, "PBEsol": 2.06}, "parts_of_PBEsol's_shift_eV": {"initial_state": 1.32, "final_state": 0.74}, "change_eV": {"HSE06": 2.82, "r²SCAN": 2.79, "PBEsol": 2.61}, "parts_of_PBEsol's_change_eV": {"initial_state": 2.34, "final_state": 0.27}, "size_check_eV": 0.01}, {"atom": "Si228", "which": "5.9 Å from the defect's centre", "place": "5.0 Å into the amorphous Si₃N₄ from interface 2", "bonds_angstrom": {"N270": 1.714, "N237": 1.721, "N282": 1.752, "N247": 1.776}, "iao_charge": 1.49, "Si 2p shift, eV": {"HSE06": 0.27, "r²SCAN": 0.26, "PBEsol": 0.27}, "parts_of_PBEsol's_shift_eV": {"initial_state": 0.28, "final_state": -0.01}, "change_eV": {"HSE06": 0.24, "r²SCAN": 0.23, "PBEsol": 0.22}, "parts_of_PBEsol's_change_eV": {"initial_state": 0.22, "final_state": 0.0}, "size_check_eV": 0.01}, {"atom": "N270", "which": "6.3 Å from the defect's centre", "place": "5.7 Å into the amorphous Si₃N₄ from interface 1", "bonds_angstrom": {"Si228": 1.714, "Si223": 1.79, "Si217": 1.833}, "bond_angles_degrees": [108, 110, 123], "iao_charge": -1.08, "N 1s shift, eV": {"HSE06": 0.43, "r²SCAN": 0.45, "PBEsol": 0.39}, "parts_of_PBEsol's_shift_eV": {"initial_state": -0.15, "final_state": 0.54}, "change_eV": {"HSE06": 0.22, "r²SCAN": 0.21, "PBEsol": 0.2}, "parts_of_PBEsol's_change_eV": {"initial_state": 0.21, "final_state": -0.01}, "size_check_eV": 0.01}], "near_atoms_angstrom": {"H293": [0.0, 0.0, 0.0], "N253": [-0.2, -0.94, -0.34], "Si211": [1.12, -2.02, 0.3], "Si198": [-1.89, -1.39, 0.18], "H156": [-0.9, 2.24, 0.51], "Ga149": [-0.11, -0.89, -2.34], "N242": [0.47, 1.84, 1.66], "N262": [-1.74, -0.91, 1.85], "N135": [0.34, 0.97, -2.62], "N275": [0.88, -2.0, 2.02], "N240": [2.82, 1.03, -0.04], "Si229": [2.18, 1.82, 1.26], "N276": [2.67, -1.63, -0.31], "N155": [-1.64, 2.7, -0.05], "Si225": [-0.41, -1.21, 2.91], "Ga142": [2.23, 1.35, -2.01], "Ga150": [-1.09, 2.26, -2.12], "Si228": [-2.85, 1.59, 4.88], "N270": [-3.82, 2.82, 4.18]}, "PBEsol's initial-state changes of the near atoms' lines, with no hole, eV": {"N253 1s": 2.34, "Si211 2p": 0.92, "Si198 2p": 0.87, "Ga149 2p": 0.79, "N242 1s": 0.5, "N262 1s": 0.62, "N135 1s": 0.48, "N275 1s": 0.54, "N240 1s": 0.39, "Si229 2p": 0.34, "N276 1s": 0.55, "N155 1s": 0.34, "Si225 2p": 0.45, "Ga142 2p": 0.35, "Ga150 2p": 0.34}}, {"charge": "−1", "net_spin_moment_mu_B": 0, "Fermi levels at which our DFT code's HSE06 has it lowest of the charges that stayed at the defect, in eV over the valence edge of Al₀.₂₅Ga₀.₇₅N where that layer comes nearest, in a gap of 3.72 eV": [3.22, 3.72], "place": "4.9 Å into the amorphous Si₃N₄ from interface 1", "new_bonds_angstrom": {"Si228–H293": 1.51}, "atoms_with_a_hole": [{"atom": "N253", "which": "4.9 Å from the defect's centre", "place": "1.1 Å into the amorphous Si₃N₄ from interface 1", "bonds_angstrom": {"Si211": 1.718, "Si198": 1.724, "Ga149": 1.891}, "bond_angles_degrees": [111, 112, 116], "iao_charge": -1.07, "N 1s shift, eV": {"HSE06": -0.81, "r²SCAN": -0.76, "PBEsol": -0.77}, "parts_of_PBEsol's_shift_eV": {"initial_state": -1.25, "final_state": 0.48}, "change_eV": {"HSE06": -0.24, "r²SCAN": -0.23, "PBEsol": -0.22}, "parts_of_PBEsol's_change_eV": {"initial_state": -0.23, "final_state": 0.01}, "size_check_eV": -0.01}, {"atom": "Si228", "which": "bonded to the added H", "place": "5.3 Å into the amorphous Si₃N₄ from interface 2", "bonds_angstrom": {"H293": 1.507, "N270": 1.785, "N247": 1.83, "N282": 1.869, "N237": 1.891}, "iao_charge": 1.25, "Si 2p shift, eV": {"HSE06": -1.17, "r²SCAN": -1.15, "PBEsol": -1.09}, "parts_of_PBEsol's_shift_eV": {"initial_state": -0.98, "final_state": -0.11}, "change_eV": {"HSE06": -1.21, "r²SCAN": -1.18, "PBEsol": -1.14}, "parts_of_PBEsol's_change_eV": {"initial_state": -1.03, "final_state": -0.11}, "size_check_eV": -0.01}, {"atom": "N270", "which": "2.4 Å from the defect's centre", "place": "5.7 Å into the amorphous Si₃N₄ from interface 1", "bonds_angstrom": {"Si223": 1.741, "Si217": 1.783, "Si228": 1.785}, "bond_angles_degrees": [109, 110, 129], "iao_charge": -1.1, "N 1s shift, eV": {"HSE06": -0.86, "r²SCAN": -0.81, "PBEsol": -0.79}, "parts_of_PBEsol's_shift_eV": {"initial_state": -1.34, "final_state": 0.55}, "change_eV": {"HSE06": -1.07, "r²SCAN": -1.05, "PBEsol": -0.98}, "parts_of_PBEsol's_change_eV": {"initial_state": -0.99, "final_state": 0.01}, "size_check_eV": -0.01}], "near_atoms_angstrom": {"H293": [0.0, 0.0, 0.0], "Si228": [-0.85, -0.23, 1.23], "N282": [0.65, 0.05, 2.31], "N270": [-2.06, 0.99, 0.75], "N247": [-1.35, -1.91, 0.72], "N289": [-1.91, -0.46, -1.52], "Si202": [-1.38, -2.02, -0.97], "N255": [1.92, -1.7, 0.6], "Si197": [2.69, -0.41, -0.07], "N242": [2.27, 0.04, -1.69], "N277": [2.49, 1.17, 0.65], "Si226": [1.55, 1.52, 2.1], "H156": [0.9, 0.37, -2.86], "N262": [0.07, -2.74, -1.54], "Si215": [-1.46, 0.59, -2.75], "Si207": [1.76, -1.29, 2.32], "Si217": [-3.15, 0.27, -0.47], "N253": [1.59, -2.8, -3.76]}, "PBEsol's initial-state changes of the near atoms' lines, with no hole, eV": {"Si228 2p": -1.03, "N282 1s": -0.92, "N270 1s": -0.99, "N247 1s": -0.92, "N289 1s": -0.54, "Si202 2p": -0.49, "N255 1s": -0.41, "Si197 2p": -0.37, "N242 1s": -0.33, "N277 1s": -0.34, "Si226 2p": -0.5, "N262 1s": -0.32, "Si215 2p": -0.31, "Si207 2p": -0.61, "Si217 2p": -0.64}}], "agreement_of_the_functionals_on_the_changes": {"margin": 0.1, "all methods": {"on_each_atom's_sign": {"agree": 6, "disagree": 0}, "on_each_pair's_order": {"agree": 14, "disagree": 0, "too_close_to_tell": 1}}, "r²SCAN against HSE06": {"on_each_atom's_sign": {"agree": 6, "disagree": 0}, "on_each_pair's_order": {"agree": 14, "disagree": 0, "too_close_to_tell": 1}, "mean_difference": 0.00167, "mean_absolute_difference_as_percent_of_the_mean_size": 1.9, "mean_absolute_difference_in_changes_between_atoms_as_percent_of_their_mean_size": 1.7}, "PBEsol against HSE06": {"on_each_atom's_sign": {"agree": 6, "disagree": 0}, "on_each_pair's_order": {"agree": 14, "disagree": 0, "too_close_to_tell": 1}, "mean_difference": -0.0117, "mean_absolute_difference_as_percent_of_the_mean_size": 7.4, "mean_absolute_difference_in_changes_between_atoms_as_percent_of_their_mean_size": 7.4}}, "median minutes for one hole on 32 CPUs, with each functional starting from the last one's orbitals": {"PBEsol": 4.8, "r²SCAN": 5.5, "HSE06": 42.8}, "run_times": ["single points of the ground state in VASP, in PBEsol, then r²SCAN, then HSE06, 3 runs (292 to 293 atoms): 3,664 to 5,978 s each on 32 vCPUs (AMD EPYC).", "single points with a core hole in VASP, in PBEsol, then r²SCAN, then HSE06, 14 runs (292 to 293 atoms): 2,336 to 3,864 s each on 32 vCPUs (AMD EPYC, Intel Xeon)."]}